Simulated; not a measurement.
{"formula": "AgCuCdGeSe4", "space_group": "I-4", "property": "piezoelectric response", "method": {"name": "r²SCAN+rVV10, from the Berry phases and stresses of strained cells, the Born charges and the vibrations at Γ, at 0 K, with the response to a field in r²SCAN", "program": "dft", "known_error": "In our tests of r²SCAN on three crystals like wurtzite, d₃₃ was 2 to 20% from the measured one, and a soft crystal's coefficients, or those whose electrons' and atoms' parts largely cancel, can be much further off."}, "notes": ["The coefficients are the independent ones of one domain, in Voigt's notation, with x along a and y in the plane of a and b. e is for a held strain, and d for a free crystal.", "The remaining notes are on the crystal's structure and ground state.", "r²SCAN+rVV10 puts Cu's and Ag's filled d levels too high, so such a compound's gap is typically 0.6 to 1.1 eV too narrow, and can close."], "caution": "Some of these results are doubtful; see the notes after them.", "values": {"largest_longitudinal_e_C_per_m2": null, "largest_longitudinal_d_pC_per_N": null, "largest_shear_d_pC_per_N": null, "size_of_hydrostatic_d_pC_per_N": null, "largest_longitudinal_g_mV_m_per_N": null, "largest_thickness_coupling_k2_percent": null, "largest_shear_thickness_coupling_k2_percent": null, "largest_clamped_film_e31f_C_per_m2": null, "largest_harvesting_figure_GPa": null, "e_C_per_m2": null, "d_pC_per_N": null}, "structure": {"cell": {"a": 5.861, "c": 11.313}, "sites": [["Ag", "2a", 0, 0, 0], ["Cu", "2b", 0, 0, 0.5], ["Cd", "2c", 0, 0.5, 0.25], ["Ge", "2d", 0, 0.5, 0.75], ["Se", "8g", 0.2133, 0.2544, 0.6222]], "relaxed_in": "r²SCAN+rVV10", "starting_structure": "a calculated one from the Open Quantum Materials Database"}, "ground_state": {"method": "r²SCAN+rVV10", "program": "dft", "energy_above_hull_meV_per_atom": 13, "magnetic_order": "none"}, "notes_on_the_results": {"notes": ["The numbers that follow are only as calculated, and are too unsure to count as results. In r²SCAN+rVV10 the least direct gap is only 0.13 eV, which is too small for us to rely on the response to a field. The response to a field didn't converge with the k-points. The DFT code puts the error of ε∞ at 11.", "Piezoelectric stress coefficients, with x along a and y in the plane of a and b: e₁₄ = 0.17, e₁₅ = −0.05, e₃₁ = −0.02 and e₃₆ = 0.12 C/m². Strain coefficients, for a free crystal, as calculated but too unsure to count: d₁₄ = 6.8, d₁₅ = −2.2, d₃₁ = −0.8 and d₃₆ = 4.6 pC/N.", "Elastic constants, with the atoms free and no field: C₁₁ = 79.1, C₁₂ = 56.7, C₁₃ = 54.1, C₃₃ = 72.0, C₄₄ = 24.6, C₆₆ = 25.7 and C₁₆ = −1.0 GPa.", "The longitudinal e is largest in size along (x, y, z) = (0.49, 0.65, 0.58), at +0.18 C/m². Of that, −0.74 comes from the electrons with the atoms held, and +0.92 from the atoms' shifts.", "A plate's most nearly longitudinal thickness vibration has a coupling k² of up to 0.3%, with the plate's normal along (x, y, z) = (0.47, 0.65, 0.59). Along it, the static permittivity with the cell held is 14.0, and the stiffness against stretching is 95 GPa. A shear thickness vibration's k² is up to 1.0%, with the normal along (x, y, z) = (0.59, 0.81, 0.00).", "In a film that its substrate holds in the plane, the transverse coefficient e₃₁,f, which is the charge on its faces for a stretch in the plane, is up to 0.19 C/m² in size, with the film's normal along (x, y, z) = (0.50, 0.63, 0.59). The harvesting figure e₃₁,f²/ε is up to 0.3 GPa, with the normal along (x, y, z) = (0.50, 0.63, 0.59), where the film's relative permittivity is 14.0.", "In size, the largest longitudinal d is 3.7 pC/N, along (x, y, z) = (0.48, 0.66, 0.58). The largest voltage coefficient g of a plate with electrodes on its faces, which is d over the free crystal's permittivity, both along its normal, is 29.6 mV m/N, along (x, y, z) = (0.48, 0.66, 0.58). The largest shear coefficient of any cut is 7.1 pC/N in size, with the field along (x, y, z) = (0.59, 0.81, 0.00), and the shear in a plane that contains the field. The crystal isn't polar, so an equal pressure on all sides gives no polarisation.", "The electrons' and the atoms' parts largely cancel, so e and the figures that follow from it are rough."]}, "run_times": {"this_property": ["r²SCAN+rVV10 finite-difference Γ-point phonons with their ground state (8 atoms, 200 k-points): 3.6 min on 16 vCPUs (AMD EPYC).", "r²SCAN DFPT permittivity and Born charges with their ground state (8 atoms, 200 k-points, 800-point k-mesh for the field's response in a reduced basis): 4.8 min on 16 vCPUs (AMD EPYC).", "r²SCAN DFPT permittivity and Born charges with their ground state (8 atoms, 800 k-points, 2,560-point k-mesh for the field's response in a reduced basis): 19 min on 32 vCPUs (AMD EPYC).", "r²SCAN+rVV10 single point with Berry-phase polarisation, 5 runs (8 atoms, 8×8×8 k-mesh): 39 s to 2.1 min each on 16 vCPUs (AMD EPYC), summing to 5.6 min.", "Together these used 14 vCPU-hours."]}}